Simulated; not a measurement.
{"film": "amorphous In–Ga oxide (In:Ga = 3:1)", "defect": "one H in an oxygen vacancy", "method": "Plane-wave PAW DFT in VASP 6.6.1, with the potentials In_d, Ga_d_GW, Zn, O and H, at 450 eV, in a periodic amorphous cell of about 72 metal atoms, made self-consistent at the one k-point (¼, ¼, ¼). Each run begins with a rough one in PBEsol, which in a charged cell gives a BRMIX warning, as it starts from neutral atoms. Every run is a single point at a structure that r²SCAN relaxed in our DFT code, in a cell that a learned potential had quenched. A defect's structure is a minimum from a search about one site. It needn't be the lowest there, nor its charge the stable one. The cell has one defect for about 100 O, and a uniform background cancels any charge. Its O are matched to the perfect film's by the least movement, which also names any vacant site, and a distance from the defect is from the nearest of that site and its H. r²SCAN and LAK are meta-GGAs, and HSE06 is a screened hybrid. A quadrupole coupling, as NMR sees it, is C_Q = eQV_zz/h, where V_zz is the largest principal value in size of the electric field gradient at the nucleus, with the atoms at rest and no spin. η is that tensor's asymmetry, from 0 to 1, and near 1 the sign of C_Q means little. Q is 2.85783 for ²H, −25.58 for ¹⁷O, 772 for ¹¹⁵In, 107 for ⁷¹Ga and 122 for ⁶⁷Zn, in mb (Pyykkö, Mol. Phys. 116, 1328, 2018), the last good to 8%. The cores are frozen, so their polarisation is left out. The atoms described are any H, any hydroxyl's O, the nearest metal to any H on metal and, where electrons are trapped, the nearby metal or pair of metals whose spheres gain most s electrons in r²SCAN. Beside an H, those must also match the metals that hold the electrons in our DFT code. If that leaves no O or no metal, the most changed one is added, which is that within 4 Å whose 1s level the defect moves most, up or down. In, Ga and Zn count as bonded to O within 2.65, 2.35 and 2.5 Å, and to H within 2.45, 2.2 and 2.25, and H to O within 1.3.", "film's_making": "The film is modelled by 8 cubic, periodic and stoichiometric cells of 180 atoms, with no surface and no hydrogen of their own. A learned potential cooled each from a melt, at 10 K/ps from 1,900 to 700 K, at no pressure. r²SCAN relaxed the cells to zero pressure, though a cube keeps a shear stress of about 1 GPa, and aged them: it put a vacancy (neutral, and +2) or a proton at each O, or a hydride beside each metal atom, relaxed, undid that and relaxed again, and kept any form that was over 0.04 eV lower with no O–O or metal–metal bond. A wider search can still find lower ones. A sputtered or ALD film isn't made so, and its structure may differ.", "known_errors": "Against PySCF's r²SCAN with all electrons in 11 small molecules, the gradients at In, Ga and Zn were on average 10 to 12% too small with the usual potentials, and 2 to 4% with semicore ones, which free the next s and p shells. With either they were about 4% too small at O, and 3% too large at H. In four cells of amorphous InGaZnO₄, semicore potentials raised In's by 10%, Ga's by 9% and Zn's by 4%. No value here is corrected for that. In five defects' cells with the usual potentials, a cutoff of 600 eV or four k-points moved an element's in r²SCAN by under 1% on average. No larger cell was tried, and no second code has repeated a film.", "lab_check": "Against seven measured couplings of Zn, Ga and O in crystalline oxides and hydroxides, r²SCAN's median miss was 20%, which misses our bar of 15%, LAK's 20% and HSE06's 18%. r²SCAN's were 20 to 26% too small at three Ga, 43% at the one Zn, and up to 17% too large at three O. With semicore potentials, which we tried afterwards, its median miss was 18%. We found none at In or H, or in a film.", "series": "Quadrupole couplings: single H atoms in oxygen vacancies in amorphous In–Ga oxide (In:Ga = 3:1)", "cell": {"name": "cell 3, site 142", "atoms_with_no_defect": "In54 Ga18 O108", "side_Å": 13.35, "film's_density_g/cm³": 6.51}, "charge": "+1", "hydrogen_is": "H on metal", "metals_about_the_vacant_site_in_the_perfect_film": "InGa2", "atoms_within_4_Å_of_the_defect_or_described_below,_by_their_numbers_in_this_cell,_xyz_in_Å": "the vacant site: 0.33 -0.18 0.00; H 179: 0.00 0.00 0.00; Ga 70: -0.09 0.79 1.40; In 19: -1.45 0.18 -1.46; Ga 56: 2.34 0.64 -0.08; O 168: 1.71 0.72 1.76; O 80: 0.14 1.40 -2.30; O 110: -2.48 -1.20 -0.29; O 150: -1.06 -0.19 2.60; O 178: 2.48 -0.14 -1.82; O 98: -0.44 -1.54 -2.45; O 137: -2.51 1.65 -0.38; O 92: -0.51 2.55 1.58; O 169: 1.97 2.36 -0.47; In 49: -1.87 -1.98 1.49; Ga 63: 0.23 -3.05 -1.51; In 52: 1.07 -0.32 -3.32; O 148: -0.91 -3.38 -0.14; O 104: 1.95 -3.09 -0.98; O 139: 3.82 -0.37 0.36; Ga 61: 1.05 3.14 -2.02; In 13: 3.62 -1.87 -1.29", "nuclei": [{"nucleus": "²H of atom 179", "is": "an H on metal", "neighbours_(and_how_many_O_each_metal_has)": "Ga at 1.61 Å (3 O), In at 2.06 Å (5 O); nearest O at 2.55 and 2.69 Å", "C_Q_MHz": {"r²SCAN": 0.065, "LAK": 0.068, "HSE06": 0.066}, "η": {"r²SCAN": 0.34, "LAK": 0.34, "HSE06": 0.35}}, {"nucleus": "¹⁷O of atom 168", "is": "the most changed O within 4 Å", "neighbours_(and_how_many_O_each_metal_has)": "Ga at 1.84 Å (3 O), Ga at 1.95 Å (4 O), In at 2.20 Å (6 O)", "from_the_defect_Å": 2.4, "in_the_perfect_film": "Ga at 1.82 Å (4 O), In at 2.13 Å (6 O), In at 2.28 Å (6 O)", "moved_from_there_Å": 0.5, "in_the_perfect_film_in_r²SCAN": {"C_Q_MHz": 1.58, "η": 0.84}, "C_Q_MHz": {"r²SCAN": 4.13, "LAK": 3.8, "HSE06": 4.34}, "η": {"r²SCAN": 0.58, "LAK": 0.61, "HSE06": 0.57}}, {"nucleus": "⁷¹Ga of atom 70", "is": "the nearest metal to an H on metal", "neighbours": "O at 1.82, 1.82 and 1.84 Å; H at 1.61 Å; nearest metal Ga at 2.85 Å", "from_the_defect_Å": 1.61, "in_the_perfect_film": "O at 1.82, 1.82, 1.83 and 1.84 Å; nearest metal Ga at 2.80 Å", "moved_from_there_Å": 0.14, "in_the_perfect_film_in_r²SCAN": {"C_Q_MHz": 14.4, "η": 0.14}, "C_Q_MHz": {"r²SCAN": 12.0, "LAK": 12.0, "HSE06": 12.3}, "η": {"r²SCAN": 0.49, "LAK": 0.47, "HSE06": 0.49}}], "other_atoms_within_4_Å": {"columns": "the atom (and its neighbours), its distance from the defect in Å, C_Q in MHz in the perfect film in r²SCAN, the same here in r²SCAN, LAK and HSE06, and η here in r²SCAN", "rows": ["In 19 (5 O and 1 H, was 6 O) 2.06 134 195 193 205 0.67", "Ga 56 (4 O) 2.17 22.6 40.7 41.0 41.8 0.53", "O 80 (In3Ga) 2.69 -2.90 -2.97 -2.84 -3.05 0.46", "O 110 (In3) 2.77 5.74 5.93 5.51 6.20 0.35", "O 150 (In3Ga) 2.81 -1.82 2.30 2.22 2.36 0.91", "O 178 (In2Ga, was In3Ga) 2.82 -1.98 -3.33 -3.25 -3.40 0.39", "O 98 (In3Ga) 2.91 -1.77 -1.76 -1.64 -1.88 0.38", "O 137 (In3) 3.03 5.73 5.78 5.29 6.12 0.47", "O 92 (In2Ga) 3.04 4.52 5.19 4.80 5.48 0.00", "O 169 (InGa2) 3.06 4.05 -4.24 -4.08 -4.32 0.92", "In 49 (6 O) 3.10 -280 -291 -289 -307 0.13", "Ga 63 (4 O) 3.24 20.6 20.4 20.4 21.0 0.43", "In 52 (5 O) 3.40 185 224 222 238 0.62", "O 148 (InGa2) 3.44 6.07 6.15 5.79 6.33 0.21", "O 104 (In2Ga) 3.47 5.23 5.00 4.60 5.22 0.43", "O 139 (In2Ga2, was InGa2) 3.51 -3.98 -2.77 -2.61 -2.82 0.57", "Ga 61 (5 O) 3.88 7.4 5.7 5.7 6.0 0.11", "In 13 (6 O) 3.92 -184 -178 -177 -188 0.97"]}, "run_times": ["r²SCAN ground state, with core levels and field gradients, in VASP, 2 runs (180 atoms): 660 to 924 s each on 16 vCPUs (AMD EPYC, Intel Xeon).", "LAK ground state, with core levels and field gradients, in VASP (180 atoms): 732 s on 16 vCPUs (AMD EPYC).", "HSE06 ground state, with core levels and field gradients, in VASP (180 atoms): 3,988 s on 16 vCPUs (AMD EPYC)."]}